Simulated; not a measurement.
{"formula": "Ni2TiSn", "space_group": "Fm-3m", "property": "relaxed structure and ground state", "method": {"name": "r²SCAN", "program": "VASP 6.6.1", "in_general": "The crystal is relaxed with density functional theory in VASP, a plane-wave PAW code, using r²SCAN, a meta-GGA functional, with spin. DFT starts from a learned potential's guess (PET-MAD or PET-OMat) where that lies near the starting structure, and from the starting structure too where the guess goes far. A few collinear magnetic orders are tried wherever a moment survives, and the relaxation keeps the starting symmetry unless such an order lowers it. All this is at 0 K, for perfectly ordered crystals, without zero-point energy, spin–orbit coupling, a Hubbard U or long-range dispersion forces. VASP gives the energies, forces and stresses, and our own optimiser moves the atoms and the cell, with the stress corrected for the finite cutoff.", "caveats": ["Grey tin, the reference for Sn, really lies about 0.02 eV per atom below white tin, the metal (Mehl et al., arXiv:2010.07168), and r²SCAN makes that 0.13. So a metal's formation energy can be about 0.1 eV too high for each Sn atom, as our fit to measured intermetallics also finds, with a wide scatter. That changes its energy above competing phases only as far as elemental Sn is one of those competing phases."]}, "notes": ["Grey tin, the reference for Sn, really lies about 0.02 eV per atom below white tin, the metal (Mehl et al., arXiv:2010.07168), and r²SCAN makes that 0.13. So a metal's formation energy can be about 0.1 eV too high for each Sn atom, as our fit to measured intermetallics also finds, with a wide scatter. That changes its energy above competing phases only as far as elemental Sn is one of those competing phases."], "values": {"volume_Å3_per_atom": 13.96, "density_g_per_cm3": 8.45, "formation_energy_eV_per_atom": -0.423, "cohesive_energy_eV_per_atom": 4.71, "band_gap_eV": 0.0, "magnetic_order": "none"}, "structure": {"cell": {"a": 6.067}, "sites": [["Ni", "8c", 0.25, 0.25, 0.25], ["Ti", "4a", 0, 0, 0], ["Sn", "4b", 0.5, 0.5, 0.5]], "relaxed_in": "r²SCAN", "starting_structure": "a measured one from the Crystallography Open Database", "before_relaxation": {"space_group": "Fm-3m", "cell": {"a": 6.089}, "sites": [["Ni", "8c", 0.25, 0.25, 0.25], ["Ti", "4a", 0, 0, 0], ["Sn", "4b", 0.5, 0.5, 0.5]]}}, "measured": ["Measured at an unlisted temperature: a = 6.089 Å (Jeitschko, Metallurgical Transactions 1, 3159, 1970; COD 1538588). The relaxed volume is 1.1% smaller."], "notes_on_the_results": {"notes": ["Relaxed Ni₂TiSn: space group Fm-3m, 4 atoms in the primitive cell, 13.96 Å³ per atom, 8.45 g/cm³", "Neighbours: Ni has 4 Sn at 2.63 Å, 4 Ti at 2.63 Å and 6 Ni at 3.03 Å. Ti has 8 Ni at 2.63 Å and 6 Sn at 3.03 Å. Sn has 8 Ni at 2.63 Å and 6 Ti at 3.03 Å.", "Formation energy: −0.423 eV per atom, from ferromagnetic fcc Ni (space group Fm-3m), ω-Ti (space group P6/mmm, lower in r²SCAN than its usual form) and grey Sn (space group Fd-3m).", "Cohesive energy: 4.71 eV per atom, from free atoms. The elements' own are Ni 4.63, Ti 4.67, Sn 3.22. These all leave out spin–orbit coupling, which usually lowers a free atom's energy more than a bound one's, and so would probably lower the crystal's cohesive energy by up to about 0.13 eV per atom.", "Magnetism: no moments. No lower state came from starting with parallel or opposed spins.", "Band gap (r²SCAN): none, so it is a metal. The density of states at the Fermi level, averaged over about 0.1 eV, is 0.59 per eV per atom."]}, "run_times": {"this_calculation": ["VASP, r²SCAN single point, 8 runs (light settings): from 40 s (4 atoms, 432 k-points) to 9.4 min (8 atoms, 256 k-points, spin-polarised) on 4 vCPUs, summing to 24 min.", "The learned potential PET-OMat, finite-difference Hessian to precondition DFT's relaxation, 2 runs (4 atoms): 7 s each on 4 vCPUs (Intel Xeon).", "VASP, r²SCAN relaxation (4 atoms, 7×7×7 k-mesh, 2 steps): 1.9 min on 4 vCPUs (AMD EPYC).", "VASP, r²SCAN relaxation (4 atoms, 2,000 k-points, 1 step): 61 s on 16 vCPUs (Intel Xeon).", "VASP, r²SCAN single point with band energies (4 atoms, 9×9×9 k-mesh, bands at 72 k-points): 2.2 min on 4 vCPUs (Intel Xeon).", "Together these used 2.1 vCPU-hours."]}}